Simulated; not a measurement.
{"material": "P6₃/mmc Ti₂AlC(0001) on P4₂/n Zr₃Ge(110)", "family": "joints between two conductors", "design": {"substrate": "Zr3Ge", "film": "Ti2AlC", "fit": 1}, "method": "One abrupt interface between two stoichiometric slabs in vacuum, at 0 K, with the film strained to the substrate. Indices are on the axes of each space group's standard setting. Each crystal was relaxed beforehand in r²SCAN+rVV10 in VASP. The learned potential PET-MAD ranked its faces and endings, and with D3 chose the arrangement, and but for magnetic metals and some other magnets set the film's thinning and inner displacements and each slab's far face, which DFT holds as they are. r²SCAN+rVV10 in our DFT code (PAW, 480 eV, dipole correction) relaxed up to 6 Å on each side of the interface, and the same atoms of each slab alone, for up to three pairs of endings. The values are those of the pair with the highest work of separation less the cost of its two cuts, which is the potential's less what the bare slabs gain in DFT.", "check_against_measurements": {"summary": "The works were compared with published values for 30 pairs. The 6 pairs of solid elements, whose values rest on estimated surface energies, were 0.27 J/m² off (root mean square), but the 24 of a metal on a carbide, nitride or boride, mostly measured as liquid drops and then raised by 28% (the median by which the solid metals' calculated surface energies exceed their liquids' measured surface tensions), were 1.3 J/m² too high on average, and their differences hardly beat predicting none (1.15 against 1.26 J/m²). The work functions of 41 faces, nearly all of elements, were 0.31 eV off, and 0.11 eV too low on average. Works between other compounds, and the distance, are unchecked. About a fifth of the library was added after this comparison: most of its magnets, ordered alloys and semimetals, every crystal of over 24 atoms, and those with Pr, Nd or a noble gas.", "properties": {"work of separation": {"bar": "missed, with an error in a change of 1.18 J/m², against a bar of 0.45 and 1.44 for predicting no change", "least_change_taken_as_resolved": "1.45 J/m²"}, "contact potential": {"bar": "missed, with an error in a change of 0.41 eV, against a bar of 0.30 and 0.82 for predicting no change", "least_change_taken_as_resolved": "0.45 eV"}}}, "warnings": ["Only those faces of Zr₃Ge that have small cells were tried, so it may have one of lower energy.", "Nothing tests how far the two crystals would react in time, or whether this interface could be grown. Other faces, endings or oxygen contents can give very different values."], "substrate": {"formula": "Zr3Ge", "space_group": "P4_2/n", "lattice_lengths_A": [11.079, 11.079, 5.46], "face": "(110)", "cells_in_the_ending": 1, "outer_planes_before_relaxing": "Zr₄, Zr₄ at 0.5 Å, Zr₂ at 1.8 Å, Ge₂ at 2.3 Å", "on_the_relaxed_bare_face": "each element's outermost atom lies at a depth of 0.0 Å for Zr and 2.3 Å for Ge", "bare_work_function_eV": 3.77}, "film": {"formula": "Ti2AlC", "space_group": "P6_3/mmc", "lattice_lengths_A": [3.052, 3.052, 13.682], "face": "(0001)", "cells_in_the_ending": 1, "outer_planes_before_relaxing": "Al, Ti at 2.3 Å", "on_the_relaxed_bare_face": "each element's outermost atom lies at a depth of 0.0 Å for Al, 2.2 Å for Ti and 3.3 Å for C", "note": "The lattice lengths are the unstrained crystal's, and the bare levels the strained film's.", "bare_work_function_eV": 4.37}, "fit": "10 cells of Ti₂AlC(0001) on 1 of Zr₃Ge(110), with [1-100] along [001], in 85.5 Å² and 144 atoms; the film is strained by +3.3% and +2.7% in the plane and −1.4% along its normal", "values": {"work_of_separation_J_per_m2": 3.59, "shortest_distance_across_A": 2.75, "contact_potential_eV": 0.6}, "standard_errors": {"work_of_separation_J_per_m2": 0.03, "contact_potential_eV": 0.24, "shortest_distance_across_A": 0.13}, "definitions": {"work_of_separation_J_per_m2": "The energy to part the interface into two relaxed slabs, with the film still strained.", "shortest_distance_across_A": "The shortest distance between an atom of the substrate and one of the film.", "contact_potential_eV": "The film's work function less the substrate's, on the bare faces that join.", "standard_errors": "Rough allowances for tied endings, a field in a slab, charge in r²SCAN's bands or a semimetal's gap on the k-mesh. They aren't statistical, and leave out the method's own error."}, "search": ["the learned potential PET-MAD, with D3's dispersion, relaxed 48 placings of 6 pairs of endings, and has a work of separation of 3.88 J/m² for this one", "Zr₃Ge ends, before relaxing and in one cell of its face, in Zr₄, Zr₄ at 0.5 Å, Zr₂ at 1.8 Å, Ge₂ at 2.3 Å", "Ti₂AlC ends, before relaxing and in one cell of its face, in Al, Ti at 2.3 Å"], "other_endings": ["in the same DFT with Zr₃Ge ending in Zr₂, Ge₂ at 0.5 Å, Zr₂Ge₂ at 1.2 Å, Zr₄ at 1.6 Å and Ti₂AlC ending in Ti, C at 1.1 Å, Ti at 2.3 Å, which ranks 0.00 J/m² behind: contact potential +1.08 eV and work of separation 3.60 J/m², with a bare work function of 3.62 eV for Zr₃Ge, a bare work function of 4.70 eV for Ti₂AlC and Ti–Zr nearest across (its joined cell's furthest atom, of Zr, moved 0.73 Å)", "in the same DFT with Ti₂AlC ending in Ti, C at 1.1 Å, Ti at 2.3 Å, which ranks 0.07 J/m² behind: contact potential +0.93 eV and work of separation 3.53 J/m², with a bare work function of 4.70 eV for Ti₂AlC and Ti–Zr nearest across (its joined cell's furthest atom, of Zr, moved 0.34 Å)", "another pair of endings ties with the first, in this ranking or in the potential's alone, so its values could have come first"], "bonding": "shortest distance across 2.75 Å (Al–Zr, the film's atom first); contacts within 1.17 times their covalent radii and 0.7 Å of both atoms' shortest: Al–Zr 40.9 per nm² at 2.75–3.40 Å, Ti–Zr 2.3 per nm² at 3.65 Å", "structure": {"cell_A": [[5.46, 0.0, 0.0], [0.0, 15.667, 0.0], [0.0, 0.0, 40.32]], "symbols": "Zr Zr Ge Ge Zr Zr Ge Ge Zr Zr Zr Zr Zr Zr Zr Zr Ge Ge Zr Zr Ge Ge Zr Zr Zr Zr Zr Zr Zr Zr Zr Zr Zr Zr Ge Ge Zr Zr Ge Ge Zr Zr Zr Zr Zr Zr Zr Zr Ge Ge Zr Zr Ge Ge Zr Zr Zr Zr Zr Zr Zr Zr Zr Zr Ti C Ti Al Ti C Ti Al Ti C Ti Al Ti C Ti Al Ti C Ti Al Ti C Ti Al Ti C Ti Al Ti C Ti Al Ti C Ti Al Ti C Ti Al Ti C Ti Al Ti C Ti Al Ti C Ti Al Ti C Ti Al Ti C Ti Al Ti C Ti Al Ti C Ti Al Ti C Ti Al Ti C Ti Al Ti C Ti Al", "substrate_atoms": 64, "positions_from_the_learned_potential_A": [[5.37, 3.67, 6.6], [2.82, 11.5, 6.6], [4.03, 1.31, 6.87], [4.15, 9.15, 6.87], [1.34, 0.9, 7.44], [1.39, 8.73, 7.44], [1.28, 5.94, 7.44], [1.44, 13.77, 7.44], [4.05, 6.57, 7.86], [4.13, 14.4, 7.86], [2.73, 3.66, 8.03], [0.01, 11.49, 8.03], [0.05, 4.2, 9.59], [2.68, 12.03, 9.59], [4.28, 1.32, 9.68], [3.92, 9.15, 9.68], [1.6, 1.92, 10.05], [1.14, 9.76, 10.06], [1.52, 6.98, 10.06], [1.21, 14.81, 10.06], [4.29, 6.56, 10.69], [3.9, 14.4, 10.69], [2.92, 4.11, 11.25], [5.28, 11.94, 11.24], [2.77, 0.81, 12.42], [5.42, 8.65, 12.42], [0.18, 2.44, 12.51], [2.55, 10.28, 12.51], [2.55, 13.23, 12.89], [0.18, 5.39, 12.89], [5.42, 14.85, 12.98], [2.77, 7.02, 12.98], [5.28, 11.56, 14.17], [2.91, 3.73, 14.17], [3.89, 9.11, 14.69], [4.3, 1.28, 14.69], [1.21, 8.72, 15.31], [1.52, 0.89, 15.31], [1.16, 13.74, 15.34], [1.57, 5.91, 15.34], [3.94, 14.36, 15.73], [4.25, 6.53, 15.73], [2.69, 11.47, 15.8], [0.04, 3.64, 15.8], [5.44, 12.0, 17.41], [2.75, 4.16, 17.42], [4.23, 9.12, 17.49], [3.97, 1.29, 17.49], [1.57, 9.79, 17.91], [1.17, 1.95, 17.91], [1.47, 14.78, 17.93], [1.25, 6.94, 17.94], [4.14, 14.35, 18.51], [4.03, 6.51, 18.52], [2.9, 11.84, 19.4], [5.3, 4.0, 19.39], [2.76, 8.51, 20.21], [0.02, 0.67, 20.21], [0.04, 10.18, 20.25], [2.72, 2.35, 20.25], [2.44, 5.34, 20.27], [0.27, 13.18, 20.24], [5.42, 6.92, 21.08], [2.82, 14.73, 21.07], [5.43, 6.82, 33.72], [3.61, 6.82, 32.64], [4.52, 8.38, 31.5], [5.43, 6.82, 29.28], [4.53, 8.37, 27.07], [3.63, 6.81, 25.93], [5.42, 6.88, 24.7], [4.13, 9.13, 22.64], [5.43, 9.95, 33.72], [3.61, 9.95, 32.64], [4.52, 11.52, 31.5], [5.43, 9.95, 29.28], [4.52, 11.53, 27.07], [3.63, 9.95, 25.99], [5.44, 10.02, 24.85], [4.23, 11.97, 22.41], [2.7, 8.38, 33.72], [0.88, 8.38, 32.64], [1.79, 9.95, 31.5], [2.7, 8.38, 29.28], [1.79, 9.95, 27.08], [0.86, 8.39, 25.94], [2.71, 8.38, 24.9], [1.38, 9.24, 22.64], [5.43, 13.08, 33.72], [3.61, 13.08, 32.64], [4.52, 14.65, 31.5], [5.43, 13.08, 29.28], [4.51, 14.64, 27.04], [3.6, 13.09, 25.88], [5.45, 13.07, 24.85], [5.45, 14.62, 22.61], [2.7, 11.52, 33.72], [0.88, 11.52, 32.64], [1.79, 13.08, 31.5], [2.7, 11.52, 29.28], [1.82, 13.09, 27.04], [0.91, 11.52, 25.96], [2.73, 11.45, 24.82], [1.51, 12.09, 22.44], [5.43, 0.55, 33.72], [3.61, 0.55, 32.64], [4.52, 2.12, 31.5], [5.43, 0.55, 29.28], [4.5, 2.11, 27.08], [3.59, 0.55, 25.93], [5.43, 0.54, 24.89], [4.19, 1.47, 22.62], [2.7, 14.65, 33.72], [0.88, 14.65, 32.64], [1.79, 0.55, 31.5], [2.7, 14.65, 29.28], [1.8, 0.54, 27.06], [0.9, 14.64, 25.94], [2.7, 14.69, 24.69], [1.47, 1.18, 22.64], [5.43, 3.68, 33.72], [3.61, 3.68, 32.64], [4.52, 5.25, 31.5], [5.43, 3.68, 29.28], [4.53, 5.26, 27.03], [3.61, 3.69, 25.96], [5.41, 3.61, 24.82], [4.08, 4.31, 22.39], [2.7, 2.12, 33.72], [0.88, 2.12, 32.64], [1.79, 3.68, 31.5], [2.7, 2.12, 29.28], [1.77, 3.7, 27.07], [0.88, 2.12, 25.98], [2.69, 2.18, 24.83], [1.35, 3.95, 22.45], [2.7, 5.25, 33.72], [0.88, 5.25, 32.64], [1.79, 6.82, 31.5], [2.7, 5.25, 29.28], [1.77, 6.81, 27.05], [0.85, 5.26, 25.87], [2.68, 5.23, 24.83], [2.67, 6.82, 22.61]], "relaxed_positions_A": [[5.37, 3.67, 6.6], [2.82, 11.5, 6.6], [4.03, 1.31, 6.87], [4.15, 9.15, 6.87], [1.34, 0.9, 7.44], [1.39, 8.73, 7.44], [1.28, 5.94, 7.44], [1.44, 13.77, 7.44], [4.05, 6.57, 7.86], [4.13, 14.4, 7.86], [2.73, 3.66, 8.03], [0.01, 11.49, 8.03], [0.05, 4.2, 9.59], [2.68, 12.03, 9.59], [4.28, 1.32, 9.68], [3.92, 9.15, 9.68], [1.6, 1.92, 10.05], [1.14, 9.76, 10.06], [1.52, 6.98, 10.06], [1.21, 14.81, 10.06], [4.29, 6.56, 10.69], [3.9, 14.4, 10.69], [2.92, 4.11, 11.25], [5.28, 11.94, 11.24], [2.77, 0.81, 12.42], [5.42, 8.65, 12.42], [0.18, 2.44, 12.51], [2.55, 10.28, 12.51], [2.55, 13.23, 12.89], [0.18, 5.39, 12.89], [5.42, 14.85, 12.98], [2.77, 7.02, 12.98], [5.28, 11.56, 14.17], [2.91, 3.73, 14.17], [3.89, 9.11, 14.69], [4.3, 1.28, 14.69], [1.21, 8.72, 15.31], [1.52, 0.89, 15.31], [1.16, 13.74, 15.34], [1.57, 5.91, 15.34], [3.94, 14.36, 15.73], [4.25, 6.53, 15.73], [2.69, 11.47, 15.8], [0.04, 3.64, 15.8], [5.45, 12.0, 17.41], [2.74, 4.17, 17.42], [4.24, 9.12, 17.48], [3.96, 1.3, 17.48], [1.58, 9.77, 17.91], [1.16, 1.94, 17.92], [1.51, 14.75, 17.95], [1.22, 6.92, 17.96], [4.18, 14.39, 18.53], [4.0, 6.54, 18.54], [2.9, 11.84, 19.39], [5.28, 4.0, 19.38], [2.73, 8.51, 20.22], [0.03, 0.67, 20.22], [0.02, 10.13, 20.22], [2.74, 2.3, 20.23], [2.39, 5.35, 20.26], [0.31, 13.19, 20.24], [5.39, 6.91, 21.12], [2.86, 14.69, 21.13], [5.42, 6.81, 33.77], [3.6, 6.81, 32.7], [4.51, 8.38, 31.56], [5.43, 6.81, 29.34], [4.53, 8.37, 27.09], [3.62, 6.8, 25.96], [5.42, 6.86, 24.77], [4.11, 9.16, 22.65], [5.42, 9.95, 33.77], [3.6, 9.95, 32.7], [4.51, 11.51, 31.56], [5.43, 9.95, 29.34], [4.51, 11.53, 27.09], [3.61, 9.94, 26.01], [5.43, 10.0, 24.87], [4.24, 11.94, 22.39], [2.69, 8.38, 33.77], [0.87, 8.38, 32.7], [1.78, 9.95, 31.56], [2.7, 8.38, 29.34], [1.78, 9.95, 27.1], [0.86, 8.38, 25.97], [2.7, 8.38, 24.91], [1.39, 9.28, 22.65], [5.42, 13.08, 33.77], [3.6, 13.08, 32.7], [4.51, 14.65, 31.56], [5.43, 13.08, 29.34], [4.5, 14.64, 27.07], [3.6, 13.09, 25.9], [5.43, 13.06, 24.85], [5.48, 14.64, 22.62], [2.69, 11.51, 33.77], [0.87, 11.51, 32.7], [1.78, 13.08, 31.56], [2.7, 11.51, 29.34], [1.81, 13.09, 27.06], [0.89, 11.52, 25.98], [2.73, 11.44, 24.83], [1.53, 12.07, 22.44], [5.42, 0.55, 33.77], [3.6, 0.55, 32.7], [4.51, 2.11, 31.56], [5.43, 0.55, 29.34], [4.5, 2.12, 27.1], [3.58, 0.54, 25.96], [5.42, 0.54, 24.9], [4.23, 1.56, 22.64], [2.69, 14.65, 33.77], [0.87, 14.65, 32.7], [1.78, 0.55, 31.56], [2.7, 14.65, 29.34], [1.79, 0.54, 27.09], [0.89, 14.64, 25.96], [2.68, 14.69, 24.77], [1.5, 1.17, 22.66], [5.42, 3.68, 33.77], [3.6, 3.68, 32.7], [4.51, 5.25, 31.56], [5.43, 3.68, 29.34], [4.52, 5.25, 27.05], [3.59, 3.69, 25.97], [5.4, 3.61, 24.83], [4.06, 4.32, 22.36], [2.69, 2.11, 33.77], [0.87, 2.11, 32.7], [1.78, 3.68, 31.56], [2.7, 2.11, 29.34], [1.76, 3.7, 27.08], [0.86, 2.12, 26.0], [2.69, 2.16, 24.85], [1.31, 3.91, 22.43], [2.69, 5.25, 33.77], [0.87, 5.25, 32.7], [1.78, 6.81, 31.56], [2.7, 5.25, 29.34], [1.77, 6.8, 27.07], [0.85, 5.25, 25.89], [2.68, 5.23, 24.83], [2.66, 6.84, 22.62]], "largest_force_eV_per_A": 0.02}, "run_times": ["structure search with the learned potential PET-MAD and D3 (144 atoms): 227 s on 16 vCPUs (AMD EPYC).", "r²SCAN+rVV10 relaxation of a slab in our DFT code, 7 runs (64 to 144 atoms): 38 to 589 s each on 16 vCPUs (AMD EPYC, Intel Xeon).", "r²SCAN+rVV10 single point of a slab in our DFT code, 7 runs (64 to 144 atoms): 33 to 432 s each on 16 vCPUs (AMD EPYC, Intel Xeon)."]}